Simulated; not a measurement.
{"compound": "Ti(C5H10NO2)4", "formula": "C20H40N4O8Ti", "g_per_mol": 512.4, "ligands_with_charges_guessed_from_their_bond_lengths": {"C5H10NO2": "CCN(CC)C(=O)[O-], bound by 2 O"}, "crystal": "The start is a measured structure (at 263 K, Straessler et al., 2008, doi:10.1107/S160053680705742X; COD 2216903). Some of its sites were disordered, and only one of each was kept. As it's used here, it's in P2_1/c and is made of molecules, with 4 C20H40N4O8Ti in a primitive cell.", "method": "Plane-wave PAW DFT in VASP 6.6.1, at 520 eV, without spin–orbit coupling. rev-vdW-DF2 relaxed the crystal, with its cell and in its starting symmetry unless a mode at Γ proved clearly unstable, and the free molecule. r²SCAN-D4, r²SCAN+rVV10 and, in all but the dearest crystals, PBE0-D4 are single points on those structures. The compound is taken to stay this crystal and to evaporate whole: melting, other crystal forms, the loss of a ligand and decomposition weren't calculated, so a value doesn't show that it can be sublimed. Each molecule is in a cube that keeps it over 9 Å from its images, with a dipole correction. The crystal's k-mesh is 2×2×1 for its energies, in a primitive cell of 11.6×13.8×17.2 Å, and repeats over at least 10.5 Å for its relaxation. PBE0's exact exchange is cut off at 7 Å in both phases. No larger or smaller molecule was tried in the vapour. Its vibrations weren't calculated, so it has no vapour pressure, and the crystal's stability is untested.", "known_errors": ["In a check against measurements, rev-vdW-DF2 met our marks for enthalpies and temperatures, but missed our mark for changes between like compounds. They're mostly halides, carbonyls, cyclopentadienyls and β-diketonates, with no amide or alkoxide. Some vibrations, single points and gases' shapes were redone after its first scores.", "On 69 measured crystals the enthalpy's mean error was 13% in rev-vdW-DF2, 13% in r²SCAN-D4, 19% in r²SCAN+rVV10 and 11% in PBE0-D4, with biases of +8%, +3%, +17% and +3%. Part of that is the measurements', as two of one compound differ by 13% on average, in the 39 that have several. In rev-vdW-DF2 the change between 92 like pairs was off by 14 kJ/mol (81% of its mean size), with the right sign in 40 of the 53 changes of 10 kJ/mol or more.", "On 29, the kelvins at which a measured pressure is reached were off by 8%, 12%, 8% and 12%, in that order of methods, and the pressures by a mean 1.0, 1.6, 1.0 and 1.7 powers of ten. For the 16 metal-organics, hypothetical packings included, log10 of the calculated pressure over the measured one averaged +1.2, +1.9, +0.1 and +2.4, and 9 M(acac)3's entropies of sublimation were 12 to 20% too high, which r²SCAN+rVV10's high enthalpies offset.", "Hypothetical packings were off by 24% in 25 enthalpies and 15% in 6 temperatures, in rev-vdW-DF2. The worst temperature, ZrBr4's, was off by -44%.", "A second DFT program, our DFT code, repeated 44 early crystals' static energies on the same structures. It differed by a mean 1.5% in r²SCAN+rVV10, but was always lower in rev-vdW-DF2: by 4 to 7% for compounds with carbon, and by up to 18% for halides.", "In small crystals, 680 eV (six tested) or finer grids (five) moved the static energies by 0.6% at most. Another 3 Å on the least vacuum and the mesh's least repeat (eleven) moved them by up to 0.3%, or 2% in SbI3. A larger cell for the vibrations moved six crystals' entropies by up to 1.6%, and their lowest optical modes by up to 7%, but in 39 whose first cell had forces of over 0.04 eV/Å it moved the entropy by up to 6%, and in 17 of those a low mode by 10 to 58%. ", "For a random 30 early molecules of over 35 atoms, a longer search of the gas's shapes, from another seed, gained at most 0.6 kJ/mol (0.3% of the static energy). "], "spin": {"net_unpaired_electrons": "0", "about": "No other spin of the crystal's own molecule was calculated."}, "sublimation": [{"change": "Ti(C5H10NO2)4, crystal → Ti(C5H10NO2)4, gas", "static_energy_kJ_per_mol": {"rev-vdW-DF2": 204.8, "r²SCAN-D4": 184.6, "r²SCAN+rVV10": 213.0, "PBE0-D4": 171.4, "range": "41.6 kJ/mol, 22% of their mean size"}, "enthalpy_at_298_K_kJ_per_mol_guessed_as_2RT_less": {"rev-vdW-DF2": 199.9, "r²SCAN-D4": 179.7, "r²SCAN+rVV10": 208.0, "PBE0-D4": 166.4, "range": "41.6 kJ/mol, 22% of their mean size"}}], "parts_of_the_first_static_energy_kJ_per_mol": {"parting_the_rigid_molecules_in_rev-vdW-DF2": 217.2, "their_relaxing_in_the_gas_in_rev-vdW-DF2": -12.3, "the_D4_term_of_r²SCAN-D4": 106.4, "the_D4_term_of_PBE0-D4": 174.8}, "in_rev-vdW-DF2": {"mean_bonds_Å": {"measured": {"Ti–O": 2.077}, "relaxed_crystal": {"Ti–O": 2.104}, "gas": {"Ti–O": 2.101}}, "crystal": {"density_g_per_cm3": 1.326, "short_contacts_between_molecules_Å": {"O···H": 2.3, "H···H": 2.1, "C···H": 2.72}, "space_group": "P2_1/c", "hall_symbol": "-P 2ybc", "cell_Å_and_degrees": [13.77, 11.629, 17.712, 90.0, 115.169, 90.0], "fractional_sites": "Ti 0.7249 0.0915 0.7521; O 0.5865 0.1830 0.7418; O 0.5921 0.9944 0.7395; O 0.7607 0.1115 0.8776; O 0.7994 0.9496 0.8325; O 0.7760 0.2663 0.7669; O 0.8814 0.1239 0.7675; O 0.6596 0.1343 0.6273; O 0.7383 0.9668 0.6681; N 0.4404 0.0801 0.7384; N 0.8186 0.9586 0.9687; N 0.9481 0.3093 0.7845; N 0.6626 0.0107 0.5268; C 0.4589 0.9325 0.8461; C 0.3663 0.2122 0.8129; C 0.9791 0.8335 0.0161; C 0.7146 0.0243 0.0469; C 0.0428 0.2683 0.6959; C 0.9498 0.4671 0.8798; C 0.6187 0.8096 0.4747; C 0.6836 0.1768 0.4476; C 0.4020 0.9688 0.7547; C 0.3784 0.1847 0.7332; C 0.8578 0.8400 0.9853; C 0.8197 0.0292 0.0376; C 0.0487 0.2691 0.7838; C 0.9317 0.4329 0.7914; C 0.7018 0.9059 0.5033; C 0.6059 0.0955 0.4614; C 0.5386 0.0870 0.7399; C 0.7938 0.0057 0.8933; C 0.8685 0.2343 0.7728; C 0.6874 0.0360 0.6069; H 0.5451 0.9207 0.8635; H 0.4259 0.8501 0.8551; H 0.4501 0.9975 0.8879; H 0.3201 0.1452 0.8273; H 0.3247 0.2950 0.8059; H 0.4459 0.2187 0.8660; H 0.0071 0.7437 0.0269; H 0.0205 0.8806 0.0751; H 0.0022 0.8708 0.9691; H 0.6481 0.0571 0.9901; H 0.7201 0.0782 0.0997; H 0.6951 0.9357 0.0577; H 0.9763 0.2130 0.6547; H 0.1188 0.2369 0.6969; H 0.0313 0.3560 0.6704; H 0.8948 0.4192 0.8987; H 0.0330 0.4491 0.9249; H 0.9352 0.5598 0.8828; H 0.6044 0.7773 0.5274; H 0.6468 0.7374 0.4490; H 0.5416 0.8388 0.4258; H 0.7301 0.2249 0.5053; H 0.6413 0.2389 0.3974; H 0.7403 0.1302 0.4295; H 0.4136 0.9022 0.7154; H 0.3148 0.9769 0.7349; H 0.4182 0.2563 0.7172; H 0.2981 0.1734 0.6808; H 0.8169 0.7906 0.9273; H 0.8327 0.8046 0.0320; H 0.8368 0.1183 0.0266; H 0.8875 0.9992 0.0951; H 0.0656 0.1824 0.8115; H 0.1134 0.3274 0.8235; H 0.8493 0.4549 0.7468; H 0.9877 0.4790 0.7724; H 0.7750 0.8785 0.5572; H 0.7252 0.9296 0.4529; H 0.5515 0.1437 0.4804; H 0.5558 0.0480 0.4041"}, "gas": {"Ti(C5H10NO2)4": {"search": "The learned potential OrbMol-v2 relaxed 40 shaken starts, with any groups turned, and no other isomer tried. DFT relaxed the shape that it has in the crystal's start, and the potential's lowest. The first ended lower, by 0.8 kJ/mol.", "ligand_atoms_at_bonding_distance": "Ti has 8 O", "dipole_D": 0.46, "structure_Å": "Ti 0.062 0.116 -0.014; O -0.009 0.954 1.931; O -1.424 1.530 0.350; O -1.092 -1.333 0.949; O -1.511 -0.762 -1.133; O 1.615 -0.880 1.030; O 1.187 -1.265 -1.092; O 1.576 1.520 -0.261; O 0.131 1.130 -1.870; N -1.810 2.279 2.501; N -2.923 -2.267 -0.100; N 3.008 -2.308 -0.132; N 1.865 2.597 -2.281; C -4.241 1.971 1.961; C -1.919 0.909 4.594; C -3.354 -3.512 -2.206; C -4.159 -2.231 2.056; C 4.274 -2.087 -2.257; C 3.425 -3.735 1.858; C 0.493 4.025 -3.780; C 4.330 2.422 -2.036; C -3.050 2.925 2.067; C -1.445 2.196 3.917; C -3.768 -2.364 -1.288; C -3.265 -3.025 1.103; C 3.351 -2.951 -1.399; C 3.853 -2.516 1.043; C 1.419 2.817 -3.655; C 3.074 3.258 -1.793; C -1.071 1.595 1.599; C -1.844 -1.455 -0.104; C 1.938 -1.488 -0.055; C 1.182 1.755 -1.476; H -4.014 1.165 1.248; H -5.128 2.514 1.596; H -4.492 1.522 2.933; H -3.016 0.833 4.601; H -1.569 0.880 5.638; H -1.506 0.035 4.068; H -4.024 -3.571 -3.077; H -3.393 -4.479 -1.680; H -2.327 -3.353 -2.567; H -3.629 -1.334 2.408; H -4.429 -2.841 2.931; H -5.089 -1.914 1.560; H 3.768 -1.146 -2.522; H 4.540 -2.612 -3.188; H 5.206 -1.844 -1.723; H 2.402 -3.594 2.235; H 3.449 -4.652 1.249; H 4.096 -3.879 2.718; H -0.417 3.865 -3.184; H 0.199 4.179 -4.830; H 0.985 4.945 -3.427; H 4.261 1.472 -1.484; H 5.226 2.960 -1.689; H 4.460 2.196 -3.106; H -2.861 3.384 1.086; H -3.261 3.735 2.783; H -0.350 2.263 3.982; H -1.868 3.083 4.415; H -3.702 -1.407 -1.824; H -4.810 -2.489 -0.948; H -2.330 -3.305 1.608; H -3.763 -3.953 0.779; H 2.416 -3.158 -1.939; H 3.825 -3.918 -1.163; H 3.798 -1.608 1.660; H 4.893 -2.623 0.692; H 0.903 1.906 -3.989; H 2.318 2.944 -4.282; H 2.948 3.449 -0.718; H 3.147 4.233 -2.301"}}}, "doubts": ["Some of these results are doubtful; see the notes after them."], "notes_on_the_results": {"doubts": ["Free Ti(C5H10NO2)4 wasn't fully relaxed, and has a force of 0.05 eV/Å."]}, "run_times": ["r²SCAN single point on a molecule, to choose its spin, in VASP (73 atoms): 101 s on 32 vCPUs (AMD EPYC).", "rev-vdW-DF2 relaxation of a crystal and its cell in VASP (292 atoms): 6,836 s on 32 vCPUs (AMD EPYC).", "single points on a crystal, up to r²SCAN+rVV10, in VASP (292 atoms): 1,359 s on 32 vCPUs (AMD EPYC).", "single points on a crystal, up to PBE0, in VASP (292 atoms): 10,614 s on 32 vCPUs (Intel Xeon).", "rev-vdW-DF2 single point on a molecule in its crystal's shape, in VASP (73 atoms): 238 s on 32 vCPUs (AMD EPYC).", "a search of a molecule's shapes, with the learned potential OrbMol-v2 (73 atoms): 477 s on 8 vCPUs (Intel Xeon).", "rev-vdW-DF2 relaxation of a molecule in VASP, 2 runs (73 atoms): 3,802 to 4,273 s each on 32 vCPUs (AMD EPYC).", "single points on a molecule, up to r²SCAN+rVV10, in VASP (73 atoms): 513 s on 32 vCPUs (AMD EPYC).", "single points on a molecule, up to PBE0, in VASP (73 atoms): 1,081 s on 32 vCPUs (AMD EPYC)."]}